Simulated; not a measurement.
{"formula": "Mn2Os(CN)6", "space_group": "P-31m", "property": "effective masses", "method": {"name": "r²SCAN without spin–orbit coupling or phonons, as the bare bands' conductivity masses, averaged over each edge's carriers at 300 K", "program": "The DFT code and BoltzTraP2 26.3.1", "known_error": "We have no test on magnets, whose masses depend strongly on the functional."}, "notes": ["A carrier's mass is the harmonic mean over directions.", "The distance to the next band is the least at one k-point, among the states within 0.1 eV of the edge.", "Spin–orbit coupling on its heavy atoms can change the masses markedly.", "The moments are held in their order, which a real crystal may have lost at 300 K. Another order, even of nearly the same energy, can halve or double a heavy mass.", "The remaining notes are on the crystal's structure and ground state.", "r²SCAN can choose the wrong magnetic order, or give one to a crystal that really has none."], "caution": "The crystal's structure or ground state is in some doubt; see the notes after the results.", "structure": {"cell": {"a": 6.053, "c": 6.707}, "sites": [["Mn", "2c", "1/3", "2/3", 0], ["Os", "1b", 0, 0, 0.5], ["C", "6k", 0.2582, 0, 0.313], ["N", "6k", 0.3916, 0, 0.1856]], "relaxed_in": "r²SCAN", "starting_structure": "a calculated one from the Open Quantum Materials Database"}, "values": {"electron_mass_mₑ": 0.98, "electron_masses_by_direction_mₑ": {"in the ab plane": 1.2, "along c": 0.73}, "electron_density_of_states_mass_mₑ": 2.2, "effective_density_of_conduction_states_at_300_K_per_cm3": 8e+19, "distance_to_the_next_conduction_band_of_its_spin_eV": 0.24, "hole_mass_mₑ": 1.6, "hole_masses_by_direction_mₑ": {"in the ab plane": 2.6, "along c": 0.94}, "hole_density_of_states_mass_mₑ": 3.9, "effective_density_of_valence_states_at_300_K_per_cm3": 1.9e+20, "distance_to_the_next_valence_band_of_its_spin_eV": 0.0}, "ground_state": {"method": "r²SCAN", "program": "dft", "energy_above_hull_meV_per_atom": 130, "magnetic_order": "antiferromagnetic"}, "notes_on_the_results": {"notes": ["Two bands of one spin meet at the valence top, to within 5 meV.", "The magnetic cell is twice as large as the crystal's primitive cell. That folds the bands, so the next band can be the same one, brought from another wavevector.", "The remaining notes are on the crystal's structure and ground state.", "Without a U, the gap in r²SCAN of a compound with moments on an open d shell can be several times too narrow."]}, "run_times": {"this_property": ["r²SCAN single point with band energies, 7 runs (30 atoms, 96 k-points, spin-polarised): from 12 s (bands at 1 k-point) to 82 s (bands at 320 k-points) on 16 vCPUs (AMD EPYC), summing to 5.5 min.", "BoltzTraP2, band interpolation and Boltzmann transport (30 atoms, 18 bands, 644 irreducible k-points): 27 s on 4 vCPUs (AMD EPYC).", "Together these used 90 vCPU-minutes."]}}